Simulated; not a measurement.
{"formula": "MnCo2", "space_group": "P-3m1", "property": "Bader charges", "method": {"name": "r²SCAN, with Bader's analysis of the density", "program": "our DFT code", "known_error": "In our tests on over 100 crystals, our DFT code's and VASP's mean charges of an element differed by 0.01 e in the median, and by about 0.3 e at most, in perchlorates, where our DFT code's match a calculation with all the electrons."}, "notes": ["A Bader charge is not an oxidation state: in a salt it's usually smaller, and in an alloy it also counts how the atoms share the space.", "Our own script averages the atoms' charges, and gives any maximum of the density on a bond between two like atoms of a non-metal or metalloid to those atoms.", "Electrons between the atoms, as in an electride, count as an atom's unless the density has a maximum there.", "The remaining notes are on the crystal's structure and ground state.", "r²SCAN puts the magnetic metals Cr, Fe and Co too low in energy beside many of their compounds, so one that has been made can seem unstable, most of all where that element is among its competing phases.", "r²SCAN can give a metal moments that are too large, or that the real one lacks, and can choose the wrong order.", "r²SCAN's large moments on Mn made several metals' volumes over 5% too large in our tests."], "caution": "The crystal's structure or ground state is in some doubt; see the notes after the results.", "structure": {"cell": {"a": 4.022, "c": 2.535}, "sites": [["Mn", "1a", 0, 0, 0], ["Co", "2d", "1/3", "2/3", 0.3563]], "relaxed_in": "r²SCAN", "starting_structure": "a calculated one from the Alexandria database"}, "values": {"mean_charges_e": {"Mn": 0.38, "Co": -0.19}, "mean_basin_volumes_Å3": {"Mn": 11.1, "Co": 12.2}}, "ground_state": {"method": "r²SCAN", "program": "our DFT code", "energy_above_hull_meV_per_atom": 108, "magnetic_order": "ferromagnetic"}, "notes_on_the_results": {"notes": ["The remaining notes are on the crystal's structure and ground state.", "The crystal lies 108 meV per atom above another structure of this formula, one from our own calculations in space group Cmmm."]}, "run_times": {"this_property": ["Our DFT code, r²SCAN single point with Bader charges (3 atoms, 6,561 k-points, spin-polarised): 71 s on 4 vCPUs (AMD EPYC)."]}}